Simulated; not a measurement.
{"formula": "GaS", "space_group": "R3m", "property": "infrared spectrum", "method": {"name": "r²SCAN+rVV10, from the harmonic vibrations at Γ and the Born charges, with the response to a field in r²SCAN", "program": "dft", "known_error": "In our tests of r²SCAN on 200 measured infrared and Raman lines of 41 crystals, half of the frequencies were within 1.6% and nine in ten within 7%, soft ones worst, but no intensity was compared with a measurement."}, "notes": ["By symmetry, the optical modes are 3A1 + 3E, seen in both Raman and infrared spectra.", "Only a few kinds of bond are examined in naming a mode's motion, so it may also stretch others.", "The lines are at their harmonic, transverse frequencies. Stability away from Γ wasn't calculated. Intensities are areas, averaged over directions and for a mole of the formula as it's written. A relative one has the largest as 100. Brackets give the direction of the field that is absorbed. Only the main shares of the kinetic energy are given.", "The remaining notes are on the crystal's structure and ground state.", "The gap in r²SCAN+rVV10 is typically 20 to 30% too narrow, by our tests."], "structure": {"cell": {"a": 3.58, "c": 23.282}, "sites": [["Ga", "3a", 0, 0, 0], ["Ga", "3a", 0, 0, 0.1047], ["S", "3a", 0, 0, 0.2874], ["S", "3a", 0, 0, 0.484]], "relaxed_in": "r²SCAN+rVV10", "starting_structure": "a calculated one from the Alexandria database"}, "values": {"infrared_active_lines": 6, "strongest_line_cm-1": 296, "its_intensity_km_per_mol": 433, "total_intensity_km_per_mol": 496, "highest_polar_longitudinal_frequency_cm-1": 366, "lines": [{"frequency_cm-1": 75, "symmetry": "E (⊥ c)", "relative_intensity": 0, "raman_active": true, "kinetic_energy": "Ga 72%, S 28%"}, {"frequency_cm-1": 189, "symmetry": "A1 (∥ c)", "relative_intensity": 0, "raman_active": true, "kinetic_energy": "S 52%, Ga 48%"}, {"frequency_cm-1": 293, "symmetry": "E (⊥ c)", "relative_intensity": 5, "raman_active": true, "kinetic_energy": "S 72%, Ga 28%", "motion": "stretches Ga–S"}, {"frequency_cm-1": 296, "symmetry": "E (⊥ c)", "relative_intensity": 100, "raman_active": true, "kinetic_energy": "S 69%, Ga 31%", "motion": "stretches Ga–S"}, {"frequency_cm-1": 322, "symmetry": "A1 (∥ c)", "relative_intensity": 10, "raman_active": true, "kinetic_energy": "S 68%, Ga 32%"}, {"frequency_cm-1": 366, "symmetry": "A1 (∥ c)", "relative_intensity": 0, "raman_active": true, "kinetic_energy": "Ga 52%, S 48%"}]}, "ground_state": {"method": "r²SCAN+rVV10", "program": "dft", "energy_above_hull_meV_per_atom": 0, "magnetic_order": "none"}, "notes_on_the_results": {"notes": ["The Born charges, as means over directions and each element's atoms, are 1.83 for Ga and −1.83 for S. A line's dipole needn't follow from the mean Born charges, since their principal values run from 0.98 to 2.27 for Ga and from −2.27 to −0.97 for S."]}, "run_times": {"this_property": ["r²SCAN+rVV10 finite-difference Γ-point phonons with their ground state (4 atoms, 242 k-points): 13 s on 16 vCPUs (AMD EPYC).", "r²SCAN DFPT permittivity and Born charges with their ground state (4 atoms, 242 k-points, 512-point k-mesh for the density and further k-points of its own for the field's response): 40 s on 4 vCPUs (AMD EPYC).", "Together these used 6.1 vCPU-minutes."]}}